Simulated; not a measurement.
{"formula": "Y2MgFeC", "space_group": "P4/mmm", "property": "optical response and colour of a metal", "method": {"name": "r²SCAN", "program": "dft", "known_error": "In our tests on 21 metals, its reflectance near 633 nm missed the measured one by 4 percentage points in the median, but by 19 to 28 in copper, TiN and AuAl₂, and in an earlier test by 38 in VN."}, "notes": ["The spectrum is that of independent particles, without local fields or spin–orbit coupling. The free electrons' damping isn't calculated, but taken as 0.1 eV. The transitions between bands are smeared by 0.1 eV, and their lifetimes, which would smooth peaks and dips, are left out.", "A reflectance is a flat surface's at normal incidence, and the colour is that of its mirror reflection in daylight. They and ε are means over polarisations. The film is free-standing and has that mean ε, and the sunlight is AM1.5G. The sphere is far smaller than the wavelength, and a value for a range is a mean over photon energy.", "These are the figures of the magnetic order that is given, and can change much with that order. The plasma energy and colour can be far off if the moments are false.", "The lowest plasmon is taken as the first energy at which ε₁ rises through zero with an ε₂ under 2, or under 5 if that zero is sharp. The strongest peak of energy loss can lie far higher. Over 8 eV ε₁ often grazes zero, so the plasmon can be many eV wide, and another zero could have counted. Its energy hasn't been tested against measurement.", "The remaining notes are on the crystal's structure and ground state.", "r²SCAN puts the magnetic metals Cr, Fe and Co too low in energy beside many of their compounds, so one that has been made can seem unstable, most of all where that element is among its competing phases.", "r²SCAN can give a metal moments that are too large, or that the real one lacks, and can choose the wrong order."], "structure": {"cell": {"a": 5.069, "c": 3.791}, "sites": [["Y", "2e", 0, 0.5, 0.5], ["Mg", "1a", 0, 0, 0], ["Fe", "1c", 0.5, 0.5, 0], ["C", "1d", 0.5, 0.5, 0.5]], "relaxed_in": "r²SCAN", "starting_structure": "a calculated one from the Open Quantum Materials Database"}, "values": {"unscreened_plasma_energy_of_free_electrons_eV": 2.46, "least_unscreened_plasma_energy_over_polarisations_eV": 2.06, "polarisation_of_plasmon_and_onset": "across c", "lowest_plasmon_eV": 14.09, "interband_onset_eV": null, "reflectance_percent": {"450 nm": 50, "550 nm": 52, "633 nm": 49, "650 nm": 48}, "permittivity_at_633_nm": {"ε1": 5.6, "ε2": 19}, "interband_ε2": {"0.5 eV": 40, "0.75 eV": 30, "1 eV": 16, "1.25 eV": 12, "1.5 eV": 13, "2 eV": 19, "3 eV": 11, "5 eV": 5.2}, "colour_CIELAB": {"L*": 77, "a*": -2, "b*": 1, "C*": 2}, "sunlight_absorbed_by_an_opaque_piece_percent": 50, "daylight_through_a_10_nm_film_percent": 24, "width_of_hyperbolic_range_eV": 0.0, "absorption_of_a_small_sphere_in_water_um2_per_um3": {"400 to 700 nm": 16, "700 to 1350 nm": 8.0}, "mean_interband_ε2_from_800_to_2500_nm": 21}, "ground_state": {"method": "r²SCAN", "program": "dft", "energy_above_hull_meV_per_atom": 57, "magnetic_order": "antiferromagnetic"}, "notes_on_the_results": {"notes": ["The free electrons' plasma energy is 2.46 eV (2.6 across c and 2.1 along c). The plasmon is given for light polarised across c, where the crystal conducts best. That polarisation's ε₁ first rises through zero at 1.24 eV, but with an ε₂ of 8.7 that is too damped to count as a plasmon. The lowest zero that is sharp, or has little loss, is the plasmon at 14.09 eV. By axis, the lowest plasmons are: none under 8 eV (a zero at 1.24 eV is too damped) across c and 5.62 eV (a zero at 0.53 eV is too damped) along c.", "Up to 8 eV, the mean ε₂ of the transitions between bands has a local peak of 19 at 2.1 eV. For light polarised across c, the ε₂ of the transitions between bands is already over 1 at 0.3 eV, the lowest energy that is looked at, so no onset is given. A clear window, in which it stays under 1 just above the plasmon, is looked for only where the plasmon lies under 5 eV.", "At 633 nm, by axis, ε is 9.2 + 15i across c and −1.7 + 27i along c. Depending on the polarisation, it reflects 44% across c and 59% along c, a contrast of 16 points by the unrounded values.", "Between 0.5 and 5 eV, a small sphere of it in water absorbs with its most prominent peak at 1.19 eV, where its cross-section for each volume is 11 μm² per μm³ and ε is −1.9 + 8.7i for the polarisation that absorbs most. By 5 eV that cross-section has risen further, to 80. The sphere's plasmon needs ε₁ near −3.5 and a small ε₂.", "From 1.91 eV to 2.89 eV, ε₁ is negative for one polarisation and positive for another, and that is the widest of several such stretches. But to count as hyperbolic it has to be larger in size than ε₂ in both, and no such range is 0.05 eV wide. Within that stretch it comes nearest at 2.25 eV, where ε is 3.1 + 18i across c and −3.4 + 20i along c."]}, "run_times": {"this_property": ["r²SCAN single point with independent-particle optics (10 atoms, 512 k-points, 87 empty bands, spin-polarised): 16 min on 16 vCPUs (AMD EPYC)."]}}